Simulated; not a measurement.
{"formula": "YCr4Al8", "space_group": "I4/mmm", "property": "magnetocrystalline anisotropy and orbital moments", "method": {"name": "r²SCAN with spin–orbit coupling, in the projected form, by second variation, summed by tetrahedra, without the spins' canting", "program": "dft", "known_error": "On 20 ferromagnetic metals in our tests, given their measured structures and orders, it had the measured easy direction for 16 and the anisotropy constant within a factor of two for 10, but another order can reverse its sign. r²SCAN has no unique form for spins that can tilt. On 60 random magnets with small cells, in the DFT code but with smearing, older PAW data and coarser k-meshes, the spin–orbit part in its multicollinear form, which we trust less, differed from the projected form's by a median of 21%, and had the other sign for 6."}, "notes": ["The anisotropy is for 0 K, and includes the dipolar energy. We haven't tested the orbital moments against measurements.", "The remaining notes are on the crystal's structure and ground state.", "r²SCAN can give a metal moments that are too large, or that the real one lacks, and can choose the wrong order."], "structure": {"cell": {"a": 9.014, "c": 5.19}, "sites": [["Y", "2a", 0, 0, 0], ["Cr", "8f", 0.25, 0.25, 0.25], ["Al", "8i", 0.3486, 0, 0], ["Al", "8j", 0.2742, 0.5, 0]], "relaxed_in": "r²SCAN", "starting_structure": "a calculated one from the Materials Project"}, "values": {"anisotropy_constant_MJ_per_m3": -0.38, "anisotropy_energy_meV_per_magnetic_atom": -0.12, "easy_plane_at_right_angles_to": "c", "direction_is_clear_of_the_k_point_error": true, "orbital_moments_μB": {"spins along c": {"Cr": -0.005}, "spins along a": {"Cr": -0.008}}}, "ground_state": {"method": "r²SCAN", "program": "dft", "energy_above_hull_meV_per_atom": 0, "magnetic_order": "antiferromagnetic"}, "notes_on_the_results": {"notes": ["In the calculated order, spins are opposed in all of the Cr–Cr pairs at 2.60 Å. The real crystal's pattern can be another.", "Spin–orbit coupling is added to the collinear state by second variation. In r²SCAN the spin moments within atomic spheres are Cr ±2.90 μB.", "The spins lie in the plane at right angles to c. Along c they cost 0.124 meV per magnetic atom more, so K = −0.378 MJ/m³, to within about 0.003 from the k-points and how they are summed.", "In meV per magnetic atom, the energy along a less that along c is made of −0.036 from spin–orbit coupling in second variation with smearing, +0.000 from removing the smearing and −0.088 from the dipolar fields between the atoms (without a sample's shape). Half the change in each element's spin–orbit energy is Y +0.002, Cr −0.035, Al −0.003. That splits what two elements cause together equally between them, and would add up to the first part if second order were exact.", "Orbital moments are means over a site's atoms, projected on orthogonalised (Löwdin) atomic orbitals, in second variation, and positive where parallel to the atom's spin.", "The dipolar part is summed over the spin density of the run without spin–orbit coupling. It leaves out each atom's field on itself, taking an atom to be all the points that lie nearest to it. With touching spheres as the atoms, it would be −0.094 meV per magnetic atom, in place of −0.088.", "In its projected form, r²SCAN sees the spin density only along the direction that is being tested, so a tilt of the spins away from that direction has no exchange field. Symmetry lets the spins cant when they lie along some of these directions. The projected form leaves out the energy of that canting, which can exceed the whole anisotropy, and reverse its sign.", "The finest k-mesh has 864 points. The directions' energies are summed on it by tetrahedra, which have no smearing but converge more slowly with the k-mesh. The density, the spin and orbital moments and the elements' shares have a Gaussian smearing of 0.1 eV. The PAW data and the cutoff, of 528 eV, are the defaults of the DFT code."]}, "run_times": {"this_property": ["r²SCAN single point (26 atoms, 108 k-points, spin-polarised): 28 s on 8 vCPUs (Intel Xeon).", "NumPy and SciPy, dipolar sum over the spin density: 16 s on 8 vCPUs (Intel Xeon).", "r²SCAN single point with force-theorem magnetic anisotropy, continued from the converged state (26 atoms, 108 k-points, 864-point k-mesh for the non-self-consistent bands, spin-polarised): 4.3 min on 8 vCPUs (Intel Xeon).", "Together these used 40 vCPU-minutes."]}}